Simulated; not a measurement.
{"formula": "AgInS2", "space_group": "I-42d", "property": "electric field gradients and quadrupole couplings", "method": {"name": "r²SCAN", "program": "dft", "known_error": "In our tests on 74 crystals, 83 quadrupole couplings of various elements lay typically 10% from the measured ones, and within 25% four times in five, though small ones can be far off."}, "notes": ["The gradients are for atoms at rest. Vzz is the tensor's principal value of largest size. A coupling is the size of eQVzz/h, for the isotope's tabulated quadrupole moment Q (Stone, IAEA, INDC(NDS)-0833, 2021).", "Spin–orbit coupling is left out, which can move the gradients at and beside In. In our tests it moved some heavy elements' by next to nothing, and Bi's in Bi₂Se₃ by over half.", "The remaining notes are on the crystal's structure and ground state.", "r²SCAN puts Cu's and Ag's filled d levels too high, so such a compound's gap is typically 0.6 to 1.1 eV too narrow, and can close."], "structure": {"cell": {"a": 5.898, "c": 11.327}, "sites": [["Ag", "4a", 0, 0, 0], ["In", "4b", 0, 0, 0.5], ["S", "8d", 0.2619, 0.25, 0.125]], "relaxed_in": "r²SCAN", "starting_structure": "a measured one from the Crystallography Open Database"}, "values": {"sites": {"Ag": {"Vzz_1e21_V_per_m2": 2.6, "asymmetry": 0.0}, "In": {"Vzz_1e21_V_per_m2": -0.58, "asymmetry": 0.0, "Vzz_axis": "along c", "isotope": "115In", "quadrupole_coupling_size_MHz": 10.8, "highest_NQR_line_MHz": 1.79}, "S": {"Vzz_1e21_V_per_m2": -7.16, "asymmetry": 0.77, "isotope": "33S", "quadrupole_coupling_size_MHz": 12.0, "highest_NQR_line_MHz": 6.58}}}, "ground_state": {"method": "r²SCAN", "program": "dft", "energy_above_hull_meV_per_atom": 0, "magnetic_order": "none"}, "notes_on_the_results": {"notes": ["By Löwdin's projections, In's p orbital along the axis of Vzz holds 0.51 electrons, and the two across it 0.50 each on average. These counts move charge from anions to cations, so they compare only between sites with like neighbours, and to about 0.03 electron. So small an imbalance says little about the gradient."]}, "run_times": {"this_property": ["r²SCAN single point with electric field gradients (8 atoms, 200 k-points): 5 s on 4 vCPUs (AMD EPYC).", "r²SCAN single point (8 atoms, 200 k-points): 23 s on 4 vCPUs (Intel Xeon).", "Together these used 1.9 vCPU-minutes."]}}